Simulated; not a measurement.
{"formula": "Ce3MnGaS7", "space_group": "P6_3", "property": "magnetic ground state among collinear orders", "method": {"name": "r²SCAN", "program": "dft", "known_error": "On compounds of Ce, Yb and the actinides in our tests, it told rightly whether a magnet has a net moment or is an antiferromagnet in 29 of 41, and gave moments to 30 of 43 that have no magnetic order."}, "notes": ["The moments are spins alone, and a site's is that within a sphere whose radius is about 0.4 of its atom's shortest bond.", "r²SCAN leaves the 4f electron of trivalent Ce at the Fermi level, which can make an insulator a metal. A partly filled 4f shell has several states in r²SCAN, and a calculation can end in one that is up to 0.1 eV per atom above the lowest.", "The moment on Ce is the spin alone, without the orbital moment, which opposes the spin and is usually larger."], "caution": "Some of these results are doubtful; see the notes after them.", "structure": {"cell": {"a": 10.128, "c": 6.079}, "sites": [["Ce", "6c", 0.1438, 0.3755, 0], ["Mn", "2a", 0, 0, 0.2903], ["Ga", "2b", "1/3", "2/3", 0.4186], ["S", "2b", "1/3", "2/3", 0.7872], ["S", "6c", 0.0923, 0.2356, 0.5495], ["S", "6c", 0.0974, 0.5788, 0.2696]], "relaxed_in": "r²SCAN", "starting_structure": "a calculated one from the Open Quantum Materials Database"}, "values": {"magnetic_order": "antiferromagnetic", "kind_of_order_is_decided_in_this_method": false, "net_moment_μB_per_formula_unit": 0.0, "site_moments_μB": {"Ce": [0.99, -0.99], "Mn": [4.21, -4.21]}, "list_of_orders": [{"order": "spins opposed in all of the Mn–Mn pairs at 3.06 Å, 2/3 of the Ce–Ce pairs at 4.48 Å, 1/3 at 4.52 Å and all at 5.60 Å", "energy_meV_per_magnetic_atom": -25}, {"order": "spins opposed in all of the Mn–Mn pairs at 3.06 Å, none of the Ce–Ce pairs at 4.48 Å, none at 4.52 Å and none at 5.60 Å", "energy_meV_per_magnetic_atom": -24}, {"order": "the ground state's order (spins opposed in all of the Mn–Mn pairs at 3.06 Å, none of the Ce–Ce pairs at 4.48 Å, all at 4.52 Å and all at 5.60 Å)", "energy_meV_per_magnetic_atom": -24}, {"order": "parallel spins", "energy_meV_per_magnetic_atom": 0}, {"order": "Ce opposed to Mn", "energy_meV_per_magnetic_atom": 2.1}]}, "ground_state": {"method": "r²SCAN", "program": "dft", "energy_above_hull_meV_per_atom": 0}, "notes_on_the_results": {"notes": ["By their coarse meshes of k-points, the list's energies can be several meV off.", "The magnetic order is undecided, since the lowest states are too close to rank with confidence. One of them has a net moment of 1.0 μB per formula unit, and the values are for another. Mn spins are opposed in all of the Mn–Mn pairs at 3.04 Å. Ce spins are opposed in 2/3 of the Ce–Ce pairs at 4.50 Å and in all at 5.61 Å. The spins form (001) layers 1.3 to 1.8 Å apart, two up and two down.", "This is the lowest state found from 28 collinear starts. The list's distances and energies, per Ce or Mn atom, are from rougher runs with fewer k-points, on the structure relaxed from parallel spins. With the two compared states relaxed and with the full k-points, this state lies 28 meV per Ce or Mn atom below parallel spins. The order that is lowest in the list has no final run to set against this one, so the pattern of the opposed spins is in doubt. The list leaves out further states, from −24 up.", "Beside the open 4f shell of trivalent Ce, the gap in r²SCAN usually opens at the 4f levels, and one of this size was typically a third of HSE06's in our tests."]}}